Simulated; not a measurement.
{"material": "amorphous SiO₂/largely crystalline HfO₂ with an oxide layer of 75% Al and 25% Y", "family": "dipole layers between amorphous silica and largely crystalline hafnia", "design": {"dopant": "Al", "codopant": "Y", "share": 25}, "added_cations_1e14_per_cm2": {"Al": 5.44, "Y": 1.81}, "method": "Learned potentials made this structure. NEP89 quenched the two films, and PET-MAD relaxed them, and then, with every mass set to 25 u, melted the middle of the stack at 5000 K, held it at 3200 K for 4.5 ps, cooled it to 1400 K in 9 ps and then to 100 K, and relaxed it. r²SCAN at 500 eV (PAW, Γ point, dipole correction) then relaxed it for up to 12 steps, towards 0.12 eV/Å. Atoms tagged 0 stayed where the potentials put them, and those tagged 2 moved as one body. The undoped stacks' and crystalline oxides' values were calculated beforehand in the DFT code, with the same PAW files. A threshold shift is the vacuum step of a blank, which is the same stack with a layer of HfO₂, less this stack's.", "check_against_measurements": "This method missed its check: for six elements, differences between mean shifts were 0.32 V off, where 0.25 was allowed and predicting no change gives 0.44. That supports a large change's direction, and not its size. The other quantities are unchecked. Measured with Al alone, in other stacks: +40 mV for each 10¹⁴/cm² (Suarez-Segovia et al., IEEE Electron Device Letters), and +0.12 V for 0.56 nm of its oxide (Zheng et al., IEEE Transactions on Electron Devices, 2022). Measured with Y alone, in other stacks: −0.14 V for 0.1 nm of its oxide, and −0.22 V for 0.7 nm (Zheng et al., IEEE Transactions on Electron Devices, 2022).", "limits": "There is no silicon channel, gate metal or fixed charge, and the layer was put at the interface by hand. The potentials have no explicit long-range electrostatics. PET-MAD's energies favour large dipoles more than r²SCAN's do, so it probably exaggerates differences between layers. The slab's free faces can set its gap. The melt's height is fixed by an assumed volume for each oxide, which the added thickness mostly repeats.", "note": "This is one small glass. Its step scatters from glass to glass by 0.6 to 1.2 V, depending on the layer, so only the mean of many is a prediction. A state's shares are as the DFT code divides it among the atoms, and another division would give other shares.", "zero_of_the_shifts": "The blank only adds HfO₂ to HfO₂, which should shift nothing, yet its vacuum step lies 0.26 ± 0.05 V from that of the stack with no layer, for an unknown cause. So the zero of these shifts is unsure by about that much, and those from the blank were mostly more negative than the measured ones. This layer's mean shift is negative from the blank and positive from the stack with no layer, so the calculation doesn't show which way it moves a threshold.", "threshold_shift_of_all_cells_V": {"mean": -0.074, "standard_error": 0.081, "cells": 128, "mean_from_the_stack_with_no_layer": 0.19}, "r2SCAN": {"vacuum_step_hafnia_less_silica_eV": 0.469, "slab_gap_eV": 3.239, "highest_filled_state_shares": {"O": 0.95, "Si": 0.0, "Hf": 0.05, "Y": 0.0, "Al": 0.0}, "lowest_empty_state_shares": {"O": 0.61, "Si": 0.26, "Hf": 0.0, "Y": 0.12, "Al": 0.01}, "threshold_shift_V": -2.327, "largest_force_left_eV_per_angstrom": 0.081, "dopants": {"Al": {"effective_coordination_number": 4.29, "oxygen_bond_angstrom": 1.808, "share_of_its_oxygens_on_Si": 0.38, "share_of_its_oxygens_on_Hf": 0.57}, "Y": {"effective_coordination_number": 3.37, "oxygen_bond_angstrom": 2.148, "share_of_its_oxygens_on_Si": 0.44, "share_of_its_oxygens_on_Hf": 0.44}}, "Si_O_Si_bridges": 42, "oxygens_on_one_Si": 12, "O_O_bonds": 0}, "structure_from_the_learned_potentials": {"cell_angstrom": [10.5, 10.5, 29.0], "elements": "O O Si O Si O O O O O Si Si O O O O O O O Si O O Si O O O O O Si O O O O Si O Si O Si O O Si O O O Si O O O Si O Si Si Si Si Si O O O O O O O O O Si Si Si Si O Si O Si Hf O O O Hf Hf O O O O O O Hf Hf O O O O O O O O O O O O O O O Hf Hf O O Hf Hf O O Hf Hf O O O Hf O O Hf Hf Hf O Hf O O O O O Hf O O Hf Hf O Hf O O O O Hf Hf O O Hf Hf O Y Al O Al Al O O O O O Y Al O O O Al O O Al", "tags": "00010011011110000011101100110101000001010110010010111111110011111000000011221221212122212111122122222211211112222122112211212112221121111212111211111111111111111111", "positions_angstrom": [[3.497, 2.172, 6.455], [4.709, 10.22, 8.782], [0.591, 2.062, 8.817], [7.52, 2.646, 9.647], [2.102, 1.363, 6.465], [1.678, 7.81, 5.357], [0.693, 2.55, 10.371], [2.437, 4.227, 11.462], [9.574, 1.588, 8.473], [8.587, 0.474, 10.72], [6.624, 3.983, 9.983], [0.827, 4.091, 11.06], [5.216, 3.738, 10.822], [1.025, 2.388, 5.8], [9.637, 4.157, 6.548], [4.038, 8.484, 6.009], [7.383, 0.137, 8.424], [5.687, 0.768, 6.615], [4.189, 8.303, 11.084], [4.039, 4.747, 11.461], [0.23, 5.408, 10.1], [10.448, 8.305, 9.09], [4.709, 1.029, 9.864], [7.478, 5.001, 10.956], [1.365, 6.654, 7.738], [8.922, 6.267, 8.169], [8.834, 7.214, 10.671], [2.005, 7.626, 10.132], [2.509, 8.99, 6.115], [2.255, 7.332, 12.822], [2.26, 10.498, 5.59], [3.86, 10.381, 13.026], [4.19, 7.248, 8.386], [8.236, 1.189, 9.292], [9.948, 6.637, 5.822], [6.011, 10.142, 7.756], [7.526, 5.428, 6.128], [4.689, 7.201, 9.947], [5.747, 3.474, 6.53], [1.604, 1.264, 13.01], [4.978, 2.168, 7.07], [1.74, 5.214, 14.479], [10.272, 4.069, 12.271], [4.911, 2.234, 8.713], [9.001, 5.64, 6.677], [6.291, 7.228, 10.148], [5.216, 6.1, 6.49], [1.629, 1.094, 8.014], [9.247, 3.383, 13.399], [0.963, 3.523, 8.177], [2.635, 8.179, 11.526], [9.795, 6.603, 9.487], [2.712, 0.49, 12.134], [0.951, 1.446, 14.546], [2.276, 6.733, 14.394], [3.952, 5.835, 10.287], [4.642, 5.461, 12.764], [8.181, 2.394, 12.673], [6.573, 4.87, 8.583], [2.074, 9.091, 7.668], [7.037, 7.073, 12.715], [3.307, 1.115, 10.736], [2.038, 2.199, 15.506], [5.92, 0.982, 10.901], [7.369, 6.598, 11.203], [6.244, 4.941, 6.976], [4.938, 7.596, 7.018], [1.471, 7.997, 8.663], [6.199, 8.6, 7.29], [1.042, 6.544, 6.139], [1.518, 5.007, 5.855], [0.704, 3.779, 6.575], [9.812, 9.106, 19.385], [2.849, 0.012, 18.018], [6.418, 6.452, 21.828], [9.918, 3.929, 21.638], [4.651, 6.393, 16.876], [8.168, 5.336, 22.12], [8.163, 9.216, 23.574], [8.158, 7.986, 19.403], [6.418, 3.927, 21.636], [5.267, 0.236, 15.552], [2.917, 6.451, 21.829], [10.485, 5.432, 17.202], [4.667, 5.337, 22.12], [1.166, 0.089, 22.106], [8.171, 6.777, 23.64], [1.156, 10.46, 20.032], [9.917, 1.208, 21.82], [10.124, 0.215, 17.904], [1.043, 7.938, 19.333], [0.806, 3.108, 17.755], [6.256, 10.399, 18.169], [4.665, 9.216, 23.577], [4.667, 6.776, 23.643], [6.211, 2.316, 18.917], [6.414, 9.18, 21.624], [4.666, 3.963, 23.589], [9.918, 6.454, 21.818], [4.665, 1.521, 23.634], [9.918, 9.182, 21.622], [6.418, 7.926, 23.21], [6.59, 9.52, 16.324], [4.541, 10.455, 20.014], [2.917, 9.177, 21.623], [10.0, 4.116, 19.16], [1.215, 1.284, 18.515], [8.129, 0.454, 16.604], [4.565, 4.84, 19.964], [1.166, 5.337, 22.118], [9.918, 7.924, 23.205], [1.168, 3.963, 23.59], [1.167, 1.52, 23.636], [5.844, 8.446, 14.344], [2.917, 7.926, 23.211], [2.916, 1.203, 21.818], [5.901, 7.986, 17.434], [1.026, 7.178, 17.325], [9.917, 2.67, 23.218], [6.417, 2.669, 23.216], [3.1, 4.952, 17.027], [8.182, 1.425, 18.385], [8.166, 3.962, 23.592], [8.251, 5.023, 19.966], [2.915, 3.927, 21.635], [4.639, 7.881, 19.823], [1.373, 7.599, 15.404], [4.665, 0.087, 22.104], [1.162, 6.775, 23.64], [6.417, 1.204, 21.822], [6.467, 4.245, 19.394], [4.543, 1.103, 18.476], [8.167, 1.52, 23.638], [2.938, 8.845, 19.425], [1.326, 4.829, 19.881], [6.096, 5.235, 17.753], [3.035, 7.583, 17.734], [1.166, 9.215, 23.576], [1.603, 4.073, 16.144], [8.167, 0.09, 22.105], [8.289, 3.501, 17.841], [3.838, 6.857, 14.898], [6.353, 8.797, 19.499], [2.917, 2.669, 23.214], [8.251, 8.847, 15.31], [10.026, 9.37, 11.202], [2.96, 4.077, 19.814], [10.281, 2.569, 14.388], [5.266, 10.105, 13.926], [5.433, 6.626, 13.914], [8.562, 4.443, 14.392], [9.834, 2.185, 19.455], [1.838, 9.636, 11.609], [0.32, 0.109, 15.165], [9.979, 8.423, 17.294], [7.957, 5.132, 16.29], [7.329, 1.06, 11.975], [6.113, 5.935, 15.373], [8.221, 0.032, 19.926], [3.116, 2.471, 19.049], [7.634, 8.682, 13.626], [9.166, 8.859, 12.838], [6.861, 10.325, 13.127], [9.59, 9.868, 16.196]]}, "structure_after_r2SCAN": {"cell_angstrom": [10.5, 10.5, 29.0], "elements": "O O Si O Si O O O O O Si Si O O O O O O O Si O O Si O O O O O Si O O O O Si O Si O Si O O Si O O O Si O O O Si O Si Si Si Si Si O O O O O O O O O Si Si Si Si O Si O Si Hf O O O Hf Hf O O O O O O Hf Hf O O O O O O O O O O O O O O O Hf Hf O O Hf Hf O O Hf Hf O O O Hf O O Hf Hf Hf O Hf O O O O O Hf O O Hf Hf O Hf O O O O Hf Hf O O Hf Hf O Y Al O Al Al O O O O O Y Al O O O Al O O Al", "tags": "00010011011110000011101100110101000001010110010010111111110011111000000011221221212122212111122122222211211112222122112211212112221121111212111211111111111111111111", "positions_angstrom": [[3.497, 2.172, 6.455], [4.709, 10.22, 8.782], [0.591, 2.062, 8.817], [7.523, 2.641, 9.591], [2.102, 1.363, 6.465], [1.678, 7.81, 5.357], [0.704, 2.518, 10.358], [2.46, 4.173, 11.375], [9.574, 1.588, 8.473], [8.589, 0.479, 10.705], [6.618, 3.946, 9.96], [0.848, 4.063, 11.028], [5.223, 3.627, 10.782], [1.025, 2.388, 5.8], [9.637, 4.157, 6.548], [4.038, 8.484, 6.009], [7.383, 0.137, 8.424], [5.687, 0.768, 6.615], [4.249, 8.187, 11.085], [4.055, 4.662, 11.374], [0.254, 5.386, 10.08], [10.448, 8.305, 9.09], [4.733, 1.02, 9.856], [7.456, 4.95, 10.948], [1.365, 6.654, 7.738], [8.922, 6.267, 8.169], [8.857, 7.144, 10.673], [2.054, 7.563, 10.077], [2.509, 8.99, 6.115], [2.281, 7.109, 12.679], [2.26, 10.498, 5.59], [3.838, 10.549, 13.099], [4.19, 7.248, 8.386], [8.236, 1.189, 9.292], [9.948, 6.637, 5.822], [6.011, 10.142, 7.756], [7.526, 5.428, 6.128], [4.737, 7.126, 9.915], [5.747, 3.474, 6.53], [1.439, 1.16, 12.748], [4.978, 2.168, 7.07], [1.817, 4.953, 14.282], [10.299, 4.014, 12.23], [4.911, 2.234, 8.713], [9.001, 5.64, 6.677], [6.342, 7.188, 10.054], [5.216, 6.1, 6.49], [1.629, 1.094, 8.014], [9.291, 3.31, 13.348], [0.963, 3.523, 8.177], [2.688, 8.05, 11.481], [9.811, 6.584, 9.486], [2.716, 0.446, 12.074], [0.897, 1.228, 14.341], [2.312, 6.481, 14.235], [4.028, 5.73, 10.174], [4.677, 5.383, 12.644], [8.226, 2.315, 12.639], [6.573, 4.87, 8.583], [2.074, 9.091, 7.668], [6.978, 7.038, 12.624], [3.317, 1.074, 10.688], [2.082, 1.83, 15.267], [5.951, 0.937, 10.88], [7.385, 6.551, 11.14], [6.244, 4.941, 6.976], [4.938, 7.596, 7.018], [1.471, 7.997, 8.663], [6.199, 8.6, 7.29], [1.042, 6.544, 6.139], [1.518, 5.007, 5.855], [0.704, 3.779, 6.575], [9.876, 8.732, 19.066], [2.912, -0.428, 17.639], [6.531, 6.007, 21.471], [10.031, 3.484, 21.281], [4.695, 6.033, 16.706], [8.28, 4.892, 21.763], [8.276, 8.771, 23.217], [8.242, 7.58, 19.068], [6.53, 3.483, 21.279], [5.198, 0.069, 15.756], [3.03, 6.007, 21.473], [10.59, 5.07, 16.892], [4.78, 4.893, 21.763], [1.279, -0.356, 21.749], [8.283, 6.332, 23.283], [1.27, 10.064, 19.677], [10.029, 0.764, 21.463], [10.244, -0.168, 17.526], [1.111, 7.566, 19.011], [0.884, 2.72, 17.482], [6.495, 9.998, 17.973], [4.778, 8.772, 23.221], [4.78, 6.331, 23.286], [6.272, 1.906, 18.485], [6.527, 8.735, 21.268], [4.778, 3.518, 23.232], [10.03, 6.01, 21.461], [4.778, 1.076, 23.278], [10.03, 8.738, 21.266], [6.531, 7.482, 22.854], [6.675, 9.176, 16.148], [4.635, 9.972, 19.585], [3.03, 8.733, 21.267], [10.088, 3.669, 18.921], [1.358, 0.865, 18.164], [8.202, 0.131, 16.267], [4.665, 4.376, 19.611], [1.279, 4.892, 21.762], [10.03, 7.48, 22.848], [1.281, 3.518, 23.234], [1.279, 1.076, 23.28], [5.738, 8.41, 14.245], [3.03, 7.481, 22.854], [3.029, 0.759, 21.462], [5.984, 7.644, 17.181], [1.07, 6.831, 17.069], [10.03, 2.226, 22.861], [6.53, 2.225, 22.86], [3.188, 4.555, 16.765], [8.271, 1.055, 18.067], [8.278, 3.518, 23.236], [8.342, 4.616, 19.641], [3.028, 3.483, 21.278], [4.706, 7.378, 19.476], [1.361, 7.37, 15.16], [4.778, -0.357, 21.747], [1.275, 6.331, 23.283], [6.529, 0.759, 21.465], [6.567, 3.789, 19.076], [4.67, 0.629, 17.951], [8.279, 1.076, 23.282], [3.047, 8.455, 19.111], [1.454, 4.384, 19.546], [6.207, 4.917, 17.52], [3.09, 7.214, 17.416], [1.278, 8.771, 23.22], [1.633, 3.738, 15.916], [8.28, -0.354, 21.748], [8.38, 3.151, 17.557], [3.857, 6.642, 14.763], [6.411, 8.341, 19.217], [3.03, 2.225, 22.857], [8.27, 8.475, 15.068], [10.117, 9.482, 11.194], [3.076, 3.602, 19.453], [10.329, 2.473, 14.336], [5.174, 10.126, 14.038], [5.434, 6.513, 13.814], [8.623, 4.402, 14.282], [9.906, 1.757, 19.146], [1.962, 9.519, 11.602], [0.237, -0.161, 14.765], [9.98, 8.028, 16.986], [8.065, 5.022, 16.205], [7.332, 0.986, 12.002], [6.178, 5.774, 15.193], [8.394, -0.352, 19.606], [3.254, 2.014, 18.631], [7.514, 8.623, 13.468], [8.959, 8.982, 12.603], [6.763, 10.359, 13.223], [9.644, 9.516, 15.912]]}, "run_times": ["melt and quench of 2 cells with the learned potential PET-MAD, 64 runs (164 atoms): 2,008 to 5,995 s each on 4 vCPUs (AMD EPYC, Intel Xeon).", "r²SCAN relaxation, 128 runs (164 atoms): 88 to 833 s each on 16 vCPUs (AMD EPYC, Intel Xeon).", "HSE06 single point, 4 runs (164 atoms): 411 to 614 s each on 16 vCPUs (AMD EPYC)."]}